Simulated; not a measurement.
{"material": "amorphous Si₆₈Al₃₂ oxynitride with 49% N", "nominal_atomic_percent": {"Al": 12.91, "N": 29.23, "O": 30.42, "Si": 27.44}, "how_its_cells_were_made": "The learned potential PET-MAD-S 1.6 cooled 6 melts of about 99 atoms (starting temperature 3700 to 4300 K) at 81 to 94 K/ps, with its pressure corrected to DFT's, to 45% of their starting temperature, and then to 300 K in a few ps. VASP, in r²SCAN+rVV10 without spin, then relaxed each glass's atoms and volume at 0 K. Springs kept the hot anions from pairing. So fast a quench leaves more disorder than a real glass has, and the composition may really crystallise or unmix.", "cell": "Number 2 of 6. One cell's values scatter about the glass's.", "atoms_in_the_cell": {"Al": 13, "N": 29, "O": 30, "Si": 27}, "structure": {"method": "A learned potential's quench, last relaxed in r²SCAN+rVV10 by our DFT code.", "cubic_cell_side_angstrom": 10.426, "positions_angstrom": {"Al": [[8.22, 7.21, 2.17], [8.96, 10.1, 2.84], [2.88, 5.56, 7.9], [7.4, 10.01, 5.09], [9.76, 9.43, 0.24], [3.26, 2.89, 10.18], [4.53, 5.07, 3.45], [3.88, 7.34, 5.41], [1.86, 4.61, 5.1], [4.66, 9.55, 8.68], [9.28, 8.58, 7.63], [1.3, 1.8, 6.85], [1.15, 1.29, 1.31]], "N": [[9.15, 3.15, 3.94], [3.45, 8.14, 1.49], [7.89, 4.6, 5.88], [9.75, 0.72, 1.23], [0.01, 5.8, 9.69], [10.3, 0.47, 4.02], [8.6, 4.28, 8.59], [2.49, 6.53, 9.53], [6.35, 5.61, 7.87], [3.98, 4.07, 8.76], [7.46, 2.54, 1.74], [1.01, 8.64, 0.27], [5.95, 0.66, 8.67], [2.86, 4.46, 3.47], [8.35, 1.75, 9.56], [7.8, 8.72, 3.87], [8.72, 9.4, 9.15], [7.99, 5.96, 0.71], [8.1, 6.12, 3.71], [1.07, 2.64, 2.52], [5.52, 2.9, 6.72], [5.6, 4.75, 1.99], [1.07, 0.03, 6.54], [8.99, 6.74, 7.41], [0.76, 8.06, 7.92], [6.2, 7.58, 5.81], [4.81, 2.23, 0.72], [0.17, 5.45, 4.6], [2.92, 9.23, 8.49]], "O": [[6.45, 2.95, 4.23], [8.89, 9.73, 6.21], [5.25, 6.12, 10.17], [6.16, 0.27, 6.06], [1.2, 5.4, 7.3], [2.09, 1.64, 10.34], [5.26, 5.02, 5.03], [6.42, 3.88, 10.05], [0.97, 5.55, 1.71], [6.22, 7.43, 1.78], [5.77, 8.3, 8.39], [9.08, 8.67, 1.68], [1.12, 2.75, 5.27], [2.23, 10.26, 1.99], [4.51, 7.04, 3.71], [0.01, 2.42, 7.81], [3.12, 8.86, 5.83], [7.92, 1.92, 7.09], [6.86, 0.11, 0.48], [0.21, 8.29, 5.2], [2.98, 1.92, 7.45], [9.58, 3.59, 0.54], [4.96, 9.68, 2.64], [4.37, 10.19, 0.05], [2.31, 6.53, 5.08], [1.13, 7.81, 3.01], [2.41, 4.2, 0.59], [3.11, 4.31, 6.39], [7.73, 0.77, 3.69], [4.08, 6.69, 7.11]], "Si": [[7.72, 2.38, 3.42], [9.03, 4.94, 10.17], [7.65, 0.21, 9.42], [1.46, 5.62, 0.12], [0.13, 6.37, 8.03], [9.0, 4.84, 4.5], [0.22, 2.21, 3.95], [6.3, 5.94, 0.97], [10.39, 9.92, 5.39], [5.7, 7.09, 7.34], [1.89, 8.13, 9.3], [6.31, 3.94, 5.53], [3.92, 3.2, 7.22], [2.06, 9.18, 7.02], [8.83, 2.14, 0.71], [3.76, 9.84, 1.53], [8.92, 2.63, 8.21], [5.5, 4.87, 9.14], [5.55, 0.94, 10.4], [6.05, 3.34, 1.17], [6.35, 1.46, 7.1], [1.8, 8.46, 1.74], [8.0, 5.35, 7.41], [0.88, 7.0, 4.45], [1.8, 4.16, 2.24], [4.84, 8.01, 2.48], [7.38, 7.32, 4.66]]}}, "density": {"method": "The volume that VASP's r²SCAN+rVV10 gave after the learned potential's quench.", "known_error": "It was 4% from the measured density (root mean square) in 45 oxide glasses and dense films.", "g_per_cm3": 2.92}, "thermal_conductivity": {"method": "Calculated by the harmonic theory of Allen and Feldman, in r²SCAN+rVV10 without spin, by our plane-wave PAW DFT code. That relaxed the cell's atoms again at its volume, to 0.003 eV/Å, and found its force constants by perturbation theory, at 500 eV and Γ. They were interpolated to 4×4×4 wavevectors, with the long-ranged forces of the Born charges. A mode's diffusivity sums its couplings to the others by the heat flux, and we gave that sum's delta function a Gaussian's standard deviation of 1.7 meV, which is four spacings of the lower half of the modes. The modes have Bose–Einstein statistics, and the structure is frozen at every temperature. Anharmonicity, the long free paths of sound waves, any electrons' heat and a film's interfaces are left out.", "known_error": "It usually reads low, and it failed its check on films. For about 55 bulk oxide glasses at room temperature, it gave a median 0.8 of the measured value, and 0.65 to 1.1 for eight in ten. About a quarter of those were measured as diffusivities, which we multiplied by our own heat capacities. For 19 oxide and nitride films the median was 0.8 too, but that range was 0.5 to 1.6, and it predicted the changes between one laboratory's films no better than assuming none. In–Zn and In–Ga–Zn oxides read 0.45 to 0.75, and no oxide of Hf or Zr could be checked. Other temperatures are nearly unchecked, and the cold values can be much lower still, as Si₃N₄'s was at 100 K.", "cautions": ["Some of these results are doubtful; see the notes after them."], "at_300_k_w_per_m_k": 1.24, "along_x_y_and_z_at_300_k_w_per_m_k": [1.26, 1.22, 1.26], "by_temperature_w_per_m_k": {"100 K": 0.492, "150 K": 0.768, "200 K": 0.976, "250 K": 1.13, "300 K": 1.24, "400 K": 1.4, "500 K": 1.49, "600 K": 1.55}, "notes_on_the_results": {"cautions": ["In this cell, halving or doubling the Gaussian changes the value at 100 K by 14%."]}}, "dielectric_response": {"method": "Perturbation theory in r²SCAN+rVV10 by our DFT code, on a shifted 2×2×2 mesh, with the ions' part from the harmonic modes at Γ. One soft mode can dominate that part in a cell.", "known_error": "These weren't themselves checked against measurements. In 356 oxide cells both constants were a median 2% above those of a method in VASP, whose static constant erred by about 25% against measured oxides. That one was 1.6 to 1.8 times too high for five of nine films with much La or Zr, and only 0.4 to 0.6 of the four highest measured constants, those of Nb₂O₅, SrTa₂O₆, LaLuO₃ and a bismuth borate.", "electronic_dielectric_constant": 3.29, "static_dielectric_constant": 9.25, "mean_born_charges_e": {"Al": 2.88, "N": -2.25, "O": -1.89, "Si": 3.14}}, "run_times": ["r²SCAN+rVV10 relaxation, perturbation theory with a field and Allen–Feldman sums in our DFT code (99 atoms): 354 s on 16 vCPUs (AMD EPYC)."]}